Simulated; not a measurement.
{"formula": "Fe6O5F7", "space_group": "P1", "property": "orbital make-up of the electronic states", "method": {"name": "r²SCAN+U (U = 2.5 eV on Fe), with Löwdin's projections of the states", "program": "our DFT code", "known_error": "In our tests on eleven compounds of Cr to Ni, VASP's U, which acts on other orbitals than our DFT code's, gave the d states 1 to 9 points more of the valence edge, in one made the lowest empty state another band's, and moved the d states' centre up by up to 0.4 eV and the anion's p down by up to 0.6 in the five where those were compared, while another choice of orbitals often changes a share by 10 to 60% of itself."}, "notes": ["Our DFT code projects the states on free atoms' orbitals, made orthogonal by Löwdin's method, and our own script averages over energy, so counts and shares are approximate.", "A shell's centre is the mean energy of the middle 80% of its filled states, over all its element's atoms, and its marks are the means around their 10% and 90% points. Its count includes its share of the bonds, so a formally empty shell has one too.", "What a shell has below the lowest energy that is counted, as in the 2s bands of N, O and F, is left out, so its count can be short.", "Energies are from the valence-band top, and states are counted down to −12 eV. A shell may have gaps between its marks, so its centre is a mean and needn't be a level. Weight in a distant band can pull a mark far out, and the centre too.", "The U lowers the filled states of the shell that it acts on and raises the empty ones, so these figures depend on its size.", "The shares of the highest filled and the lowest empty state are means over any states that are degenerate with them. Those within 0.3 eV can differ, since a flatter band nearby can outweigh that state.", "The rest of the states lies in shells that aren't named, such as most elements' outer s, or in no orbital, as between the atoms. Most metals' empty p shells aren't projected on, so their neighbours' counts and shares take in part of that weight.", "The remaining notes are on the crystal's structure and ground state.", "In our tests on five chlorides and bromides, the gap in r²SCAN with a U was up to 1.5 eV too narrow. We have tested no fluoride, whose gap may be several eV too narrow.", "r²SCAN+U can choose the wrong magnetic order, or give one to a crystal that really has none."], "caution": "The crystal's structure or ground state is in some doubt; see the notes after the results.", "structure": {"cell": {"a": 4.692, "b": 5.606, "c": 7.664, "alpha": 85.51, "beta": 88.04, "gamma": 87.7}, "sites": [["Fe", "1a", 0, 0, 0], ["Fe", "1a", 0.0014, 0.3732, 0.6773], ["Fe", "1a", 0.4368, 0.5308, 0.9985], ["Fe", "1a", 0.4643, 0.8444, 0.6688], ["Fe", "1a", 0.5033, 0.1848, 0.3335], ["Fe", "1a", 0.9446, 0.7153, 0.3359], ["O", "1a", 0.1757, 0.0611, 0.7697], ["O", "1a", 0.1783, 0.7221, 0.1124], ["O", "1a", 0.2773, 0.5596, 0.7727], ["O", "1a", 0.7756, 0.6511, 0.5669], ["O", "1a", 0.7871, 0.9971, 0.2237], ["F", "1a", 0.1764, 0.3865, 0.431], ["F", "1a", 0.2736, 0.8816, 0.44], ["F", "1a", 0.273, 0.2294, 0.0945], ["F", "1a", 0.6781, 0.5029, 0.221], ["F", "1a", 0.6768, 0.8147, 0.9023], ["F", "1a", 0.6815, 0.1517, 0.5843], ["F", "1a", 0.7728, 0.3242, 0.9091]], "relaxed_in": "r²SCAN+U (U = 2.5 eV on Fe)", "starting_structure": "a calculated one from the Materials Project"}, "values": {"filled_shells": {"Fe 3d": {"electrons_per_atom": 5.7, "centre_eV": -6.2, "lower_mark_eV": -8.4, "upper_mark_eV": -2.0}, "O 2p": {"electrons_per_atom": 5.2, "centre_eV": -3.37, "lower_mark_eV": -6.9, "upper_mark_eV": -1.6}, "F 2p": {"electrons_per_atom": 5.7, "centre_eV": -5.76, "lower_mark_eV": -7.9, "upper_mark_eV": -3.8}}, "shares_within_0.3_eV_of_the_valence_band_top_percent": {"Fe 3d": 95, "F 2p": 4, "the rest": 1}, "shares_within_0.3_eV_of_the_conduction_band_bottom_percent": {"Fe 3d": 93, "O 2p": 4, "F 2p": 2, "the rest": 1}, "shares_of_the_highest_filled_state_percent": {"Fe 3d": 94, "F 2p": 5, "O 2p": 1, "the rest": 1}, "shares_of_the_lowest_empty_state_percent": {"Fe 3d": 93, "F 2p": 3, "O 2p": 3, "the rest": 1}, "other_spins_edge_below_the_valence_band_top_eV": 1.1, "other_spins_edge_above_the_conduction_band_bottom_eV": 0.01, "top_and_bottom_have_opposite_spins": false}, "ground_state": {"method": "r²SCAN+U", "program": "our DFT code", "energy_above_hull_meV_per_atom": 43, "magnetic_order": "ferrimagnetic"}, "notes_on_the_results": {"notes": ["The remaining notes are on the crystal's structure and ground state.", "Another structure of this formula, one from the Materials Project in space group C2, lies 10 meV per atom below the crystal.", "The electrons with a U may settle in several states, and this is the lowest that a search found in this cell."]}, "run_times": {"this_property": ["Our DFT code, r²SCAN+U single point with density of states (18 atoms, 120 k-points, 960-point k-mesh for the density of states, spin-polarised): 4.0 min on 16 vCPUs (AMD EPYC)."]}}